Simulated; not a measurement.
{"formula": "CaYSc2Se4", "space_group": "P2/m", "property": "optical response and colour of a metal", "method": {"name": "r²SCAN", "program": "dft", "known_error": "In our tests on 21 metals, its reflectance near 633 nm missed the measured one by 4 percentage points in the median, but by 19 to 28 in copper, TiN and AuAl₂, and in an earlier test by 38 in VN."}, "notes": ["The spectrum is that of independent particles, without local fields or spin–orbit coupling. The free electrons' damping isn't calculated, but taken as 0.1 eV. The transitions between bands are smeared by 0.1 eV, and their lifetimes, which would smooth peaks and dips, are left out.", "A reflectance is a flat surface's at normal incidence, and the colour is that of its mirror reflection in daylight. They and ε are means over polarisations. The film is free-standing and has that mean ε, and the sunlight is AM1.5G. The sphere is far smaller than the wavelength, and a value for a range is a mean over photon energy. The dip is the lowest clear local minimum from 390 to 750 nm, and its place is only rough.", "The lowest plasmon is taken as the first energy at which ε₁ rises through zero with an ε₂ under 2, or under 5 if that zero is sharp. The strongest peak of energy loss can lie far higher."], "values": {"unscreened_plasma_energy_of_free_electrons_eV": 4.4, "least_unscreened_plasma_energy_over_polarisations_eV": 4.18, "polarisation_of_plasmon_and_onset": "in the direction in which the crystal conducts best", "lowest_plasmon_eV": 2.24, "interband_onset_eV": null, "width_of_clear_window_above_plasmon_eV": 0.0, "reflectance_percent": {"450 nm": 7, "550 nm": 20, "633 nm": 45, "650 nm": 49}, "permittivity_at_633_nm": {"ε1": -1.8, "ε2": 2.4}, "dip_in_reflectance": {"wavelength_nm": 480, "reflectance_percent": 6}, "interband_ε2": {"0.5 eV": 38, "0.75 eV": 13, "1 eV": 5.1, "1.25 eV": 3.6, "1.5 eV": 2.8, "2 eV": 2.0, "3 eV": 0.78, "5 eV": 7.2}, "plasmonic_quality_−ε1/ε2_at_633_nm": 0.77, "colour_CIELAB": {"L*": 55, "a*": 23, "b*": 39, "C*": 46}, "sunlight_absorbed_by_an_opaque_piece_percent": 46, "daylight_through_a_10_nm_film_percent": 82, "width_of_hyperbolic_range_eV": 0.0, "absorption_of_a_small_sphere_in_water_um2_per_um3": {"400 to 700 nm": 26, "700 to 1350 nm": 21}, "mean_interband_ε2_from_800_to_2500_nm": 10}, "structure": {"cell": {"a": 6.913, "b": 3.976, "c": 6.912, "beta": 109.34}, "sites": [["Ca", "1a", 0, 0, 0], ["Y", "1f", 0, 0.5, 0.5], ["Sc", "1e", 0.5, 0.5, 0], ["Sc", "1g", 0.5, 0, 0.5], ["Se", "2m", 0.265, 0, 0.7545], ["Se", "2n", 0.2656, 0.5, 0.2562]], "relaxed_in": "r²SCAN", "starting_structure": "a calculated one from the Alexandria database"}, "ground_state": {"method": "r²SCAN", "program": "dft", "energy_above_hull_meV_per_atom": 42, "magnetic_order": "none"}, "notes_on_the_results": {"notes": ["The free electrons' plasma energy is 4.40 eV (4.7 along b, 4.3 at 18° from c and 4.2 at 38° from a). The plasmon is given for light polarised in the direction in which the crystal conducts best. With the transitions between bands, the lowest plasmon lies at 2.24 eV, where that polarisation's ε₁ rises through zero and ε₂, with the free electrons' part, is 1.6.", "Up to 8 eV, the mean ε₂ of the transitions between bands has a local peak of 8.6 at 5.6 eV. For light polarised in the direction in which the crystal conducts best, the ε₂ of the transitions between bands is already over 1 at 0.3 eV, the lowest energy that is looked at, so no onset is given. But it falls under 1 higher up. Counting only energies below 5 eV, it stays there longest from 2.66 eV, and that stretch ends at 3.12 eV. It is over 1 at the plasmon, so no clear window, in which it would stay under 1, opens there.", "At 633 nm, depending on the polarisation, the reflectance runs from 42 to 47%, a contrast of 6 points by the unrounded values.", "Between 0.5 and 5 eV, a small sphere of it in water absorbs with its most prominent peak at 1.79 eV, where its cross-section for each volume is 71 μm² per μm³ and ε is −3.2 + 2.5i for the polarisation that absorbs most. The sphere's plasmon needs ε₁ near −3.5 and a small ε₂.", "From 7.63 eV to 7.98 eV, ε₁ is negative for one polarisation and positive for another, and that is the widest of several such stretches. But to count as hyperbolic it has to be larger in size than ε₂ in both, and no such range is 0.05 eV wide. Within that stretch it comes nearest at 7.73 eV, where ε is −0.63 + 7.3i at 36° from a and 0.55 + 6.4i at 17° from c."]}, "run_times": {"this_property": ["r²SCAN single point with independent-particle optics (8 atoms, 336 k-points, 168-point k-mesh for the optics, 125 bands, k·p interpolation between the k-points): 90 s on 4 vCPUs (AMD EPYC)."]}}